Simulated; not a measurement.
{"material": "Hf0.5Zr0.5O2 with Bi on 18.8% of the cation sites and compensating vacancies on 4.69% of the O sites, stress-free", "wanted": "its permittivity, stiffness and piezoelectric constants", "series": ["Hf0.5Zr0.5O2 with 6 X on cation sites and 3 anion vacancies, in a cell of 32 formula units, stress-free: the element X changes", "Hf0.5Zr0.5O2 with 2n Bi on cation sites and n anion vacancies, in a cell of 32 formula units, stress-free: the number n changes"], "method": "Plane-wave PAW DFT in our DFT code, at 0 K, in a neutral periodic cell of 32 formula units, Hf13Zr13Bi6O61, with a smooth cutoff centred at 570 eV (510 in HSE06). Structures were searched with the learned potential PET-MAD, and relaxed on the forces of r²SCAN+rVV10. The cations are in one fixed quasi-random arrangement. Vacancies and guest anions are on the lowest sites that a search of each stress-free phase found. The search for the tetragonal phase leans against forms in which Hf and Zr lose their eighth bond, so such a form can lie lower. The cell's edges are relaxed and its angles held, but for the monoclinic one. Values in r²SCAN, PBEsol, LDA and HSE06 are each relaxed again in that functional, on its own lattice. Gaps are between the last filled and the first empty level on four k-points that include Γ, after a search for lower electronic states. Optical permittivities and Born charges are by perturbation theory, on k-points that our DFT code refines. The ions' harmonic response, the stiffness and the Berry phases are by finite differences on the k-point (¼, ¼, ¼), and in HSE06 on those four points.", "definitions": "Permittivities are relative and at fixed strain, stiffnesses are at fixed field, and piezoelectric constants are the proper ones. All are those of one domain, with no part from moving walls, hopping defects or a change of phase. Axes 1, 2 and 3 are x, y and z, which lie along or near each cell's a, b and c. In the polar phase a is the long axis, and c points along the polarisation as counted from the fluorite structure. The tetragonal phase has a cell like the fluorite's, and its fourfold axis is that of its largest shift, which is usually a. d33f is along c, with the plane across it clamped. A mean is a third of the trace. The effective polar frequency is that at which one vibration with all the Born charges' strength would give the ions' part of the permittivity. The shifts are means along axis 3, for a field or a strain along it, and linearity is tested only there. Coordinations are Hoppe's effective ones.", "known_errors": ["Mean errors of r²SCAN+rVV10 against measurements at room temperature, with marks that were set beforehand: monoclinic and polar fluorites' static permittivity, 17% on 4 values (mark 25%); bulk yttria-stabilised zirconia's static permittivity, 21% on 4 values (mark 20%) and 44% on 1 change with doping, which misses; doped tetragonal and cubic films' static permittivity, 41% on 6 values (mark 25%), which misses; yttria-stabilised zirconia's optical permittivity, 9% on 1 value (mark 10%).", "For HfO2 and its alloys alone, the sizes were off by these amounts: static permittivity −31 to +145% (8 values).", "For ZrO2 and its alloys alone, the sizes were off by these amounts: static permittivity −11 to +27% (6 values); optical permittivity +9% (1 value).", "Laboratories differ by up to about half on these permittivities. Stiffnesses, piezoelectric constants, strained films and uncompensated vacancies weren't checked against measurements.", "Against denser k-meshes, in one or two doped cells, the semilocal permittivities, stiffnesses and e33 moved by 0.2% at most, and the shears' e by under 2%, but the one k-point splits tetragonal HfO2's two equal principal values by up to 6%.", "In 16 polar cells VASP, along our DFT code's patterns of shifts, differed on average by 2.9% in the ions' part of ε33, 3.7% in e33 and 0.6% in C33.", "In 3 doped hafnias, the standard deviation between two or three quasi-random arrangements was 0 to 2% in the monoclinic phase's mean static permittivity, 1 to 5% in the polar one's, 18 to 39% in the tetragonal one's and 7 to 43% in e33.", "In 5 doped zirconias, the standard deviation between two or three quasi-random arrangements was 0 to 1% in the monoclinic phase's mean static permittivity, 1 to 10% in the polar one's, 2 to 7% in the tetragonal one's and 3 to 32% in e33."], "doubts": ["Some of these results are doubtful; see the notes after them."], "phases": {"polar orthorhombic (Pca2₁)": {"mean_static_permittivity": {"r²SCAN+rVV10": 28.5, "r²SCAN": 29.7, "PBEsol": 30.7, "LDA": 28.2, "HSE06": 28.7}, "static_permittivity_11_22_33": {"r²SCAN+rVV10": [26.5, 28.7, 30.4], "r²SCAN": [27.1, 30.2, 31.9], "PBEsol": [27.9, 32.2, 32.1], "LDA": [26.5, 29.1, 28.9], "HSE06": [26.4, 29.6, 30.0]}, "mean_optical_permittivity": {"r²SCAN+rVV10": 5.17, "r²SCAN": 5.13, "PBEsol": 5.64, "LDA": 5.66, "HSE06": 4.78}, "e33_C_per_m2": {"r²SCAN+rVV10": -0.15, "r²SCAN": -0.1, "PBEsol": -0.21, "LDA": -0.4, "HSE06": -0.34}, "e31_C_per_m2": {"r²SCAN+rVV10": -0.66, "r²SCAN": -0.86, "PBEsol": -0.71, "LDA": -0.54, "HSE06": -0.97}, "e32_C_per_m2": {"r²SCAN+rVV10": -1.58, "r²SCAN": -1.9, "PBEsol": -1.8, "LDA": -1.27, "HSE06": -1.55}, "e15_C_per_m2": {"r²SCAN+rVV10": -0.07, "r²SCAN": -0.12, "PBEsol": -0.08, "LDA": -0.07, "HSE06": -0.11}, "e24_C_per_m2": {"r²SCAN+rVV10": 0.62, "r²SCAN": 0.56, "PBEsol": 0.53, "LDA": 0.62, "HSE06": 0.48}, "d33_pm_per_V": {"r²SCAN+rVV10": 2.6, "r²SCAN": 4.8, "PBEsol": 3.4, "LDA": 0.5, "HSE06": 1.4}, "d31_pm_per_V": {"r²SCAN+rVV10": 1.0, "r²SCAN": 2.2, "PBEsol": 1.8, "LDA": 0.4, "HSE06": -1.1}, "d32_pm_per_V": {"r²SCAN+rVV10": -7.5, "r²SCAN": -11.9, "PBEsol": -10.3, "LDA": -4.5, "HSE06": -5.5}, "d15_pm_per_V": {"r²SCAN+rVV10": -0.2, "r²SCAN": -0.9, "PBEsol": -0.7, "LDA": -0.9, "HSE06": -1.1}, "d24_pm_per_V": {"r²SCAN+rVV10": 9.9, "r²SCAN": 8.9, "PBEsol": 8.3, "LDA": 9.8, "HSE06": 7.8}, "d33f_pm_per_V": {"r²SCAN+rVV10": -0.23, "r²SCAN": 0.04, "PBEsol": -0.45, "LDA": -1.18, "HSE06": -0.94}, "C11_C22_C33_GPa": {"r²SCAN+rVV10": [317, 302, 322], "r²SCAN": [300, 283, 317], "PBEsol": [308, 277, 310], "LDA": [337, 318, 330], "HSE06": [299, 301, 324]}, "C23_C13_C12_GPa": {"r²SCAN+rVV10": [127, 104, 141], "r²SCAN": [124, 97, 133], "PBEsol": [121, 103, 132], "LDA": [128, 117, 144], "HSE06": [117, 93, 123]}, "C44_C55_C66_GPa": {"r²SCAN+rVV10": [64, 62, 67], "r²SCAN": [61, 56, 61], "PBEsol": [59, 56, 62], "LDA": [66, 66, 73], "HSE06": [63, 59, 66]}, "Hill_bulk_and_shear_moduli_GPa": {"r²SCAN+rVV10": [187, 73], "r²SCAN": [178, 66], "PBEsol": [178, 67], "LDA": [196, 78], "HSE06": [176, 74]}, "gap_eV": {"r²SCAN+rVV10": 3.15, "r²SCAN": 3.22, "PBEsol": 2.79, "LDA": 2.71, "HSE06": 4.06}, "lattice_constants_A": {"r²SCAN+rVV10": [5.307, 5.119, 5.156], "r²SCAN": [5.325, 5.132, 5.173], "PBEsol": [5.297, 5.121, 5.149], "LDA": [5.251, 5.08, 5.105], "HSE06": [5.312, 5.136, 5.163]}, "what_explains_them_in_r²SCAN+rVV10": {"volume_per_cation_site_A3": 35.02, "density_g_per_cm3": 8.5, "by_element": {"Bi": {"coordination": 5.8, "bond_A": 2.317, "bader_charge_e": 1.99, "mean_born_charge_e": 4.59, "shift_against_O_pm_per_MV_per_cm": 1.51, "shift_against_O_pm_per_percent_of_strain": -0.91}, "Hf": {"coordination": 6.6, "bond_A": 2.135, "bader_charge_e": 2.73, "mean_born_charge_e": 5.32, "shift_against_O_pm_per_MV_per_cm": 0.86, "shift_against_O_pm_per_percent_of_strain": -0.44}, "Zr": {"coordination": 6.3, "bond_A": 2.134, "bader_charge_e": 2.68, "mean_born_charge_e": 5.35, "shift_against_O_pm_per_MV_per_cm": 1.11, "shift_against_O_pm_per_percent_of_strain": 0.02}, "O": {"coordination": 3.3, "bond_A": 2.151, "bader_charge_e": -1.35, "mean_born_charge_e": -2.73}}, "largest_shear_stress_that_the_held_shape_leaves_GPa": 1.0, "anions'_mean_polar_shift_A": 0.199, "vacancies'_and_guest_anions'_sites": [{"what": "anion vacancy", "bonded_sites": ["Bi", "Bi", "Zr"], "nearest_dopant_A": 2.1, "nearest_vacancy_A": 2.7}, {"what": "anion vacancy", "bonded_sites": ["Bi", "Bi", "Hf"], "nearest_dopant_A": 2.1, "nearest_vacancy_A": 2.7}, {"what": "anion vacancy", "bonded_sites": ["Bi", "Hf", "Zr"], "nearest_dopant_A": 2.1, "nearest_vacancy_A": 2.7}], "effective_polar_frequency_per_cm": 265, "ions'_part_of_the_permittivity_33": {"linear": 25.3, "between fields of ±1 MV/cm": 25.3}, "with_the_ions_clamped": {"e33_C_per_m2": 0.5, "C33_GPa": 386}, "ions'_part_of_e33_C_per_m2": {"linear": -0.65, "between strains of ±0.5%": -0.66}}}, "tetragonal (P4₂/nmc)": {"mean_static_permittivity": {"r²SCAN+rVV10": 37.5, "r²SCAN": 39.1, "PBEsol": 38.3, "LDA": 36.8, "HSE06": 39.6}, "static_permittivity's_principal_values": {"r²SCAN+rVV10": [33.0, 38.0, 41.6], "r²SCAN": [33.9, 38.6, 44.7], "PBEsol": [34.4, 37.5, 43.1], "LDA": [32.9, 35.9, 41.7], "HSE06": [33.0, 38.1, 47.7]}, "mean_optical_permittivity": {"r²SCAN+rVV10": 5.2, "r²SCAN": 5.15, "PBEsol": 5.69, "LDA": 5.71, "HSE06": 4.81}, "Hill_bulk_and_shear_moduli_GPa": {"r²SCAN+rVV10": [159, 71]}, "gap_eV": {"r²SCAN+rVV10": 3.81, "r²SCAN": 3.89, "PBEsol": 3.37, "LDA": 3.32, "HSE06": 4.71}, "lattice_constants_A": {"r²SCAN+rVV10": [5.165, 5.172, 5.201], "r²SCAN": [5.183, 5.187, 5.224], "PBEsol": [5.161, 5.166, 5.191], "LDA": [5.117, 5.124, 5.137], "HSE06": [5.176, 5.18, 5.214]}, "share_of_Hf_and_Zr_with_eight_bonds_of_those_that_vacancies_allow": {"r²SCAN+rVV10": 0.37, "r²SCAN": 0.37, "PBEsol": 0.37, "LDA": 0.43, "HSE06": 0.37}, "what_explains_them_in_r²SCAN+rVV10": {"volume_per_cation_site_A3": 34.73, "density_g_per_cm3": 8.57, "by_element": {"Bi": {"coordination": 6.2, "bond_A": 2.344, "bader_charge_e": 2.0, "mean_born_charge_e": 4.68, "shift_against_O_pm_per_MV_per_cm": 1.79}, "Hf": {"coordination": 6.6, "bond_A": 2.131, "bader_charge_e": 2.73, "mean_born_charge_e": 5.33, "shift_against_O_pm_per_MV_per_cm": 0.99}, "Zr": {"coordination": 6.6, "bond_A": 2.152, "bader_charge_e": 2.69, "mean_born_charge_e": 5.45, "shift_against_O_pm_per_MV_per_cm": 0.96}, "O": {"coordination": 3.3, "bond_A": 2.16, "bader_charge_e": -1.35, "mean_born_charge_e": -2.76}}, "largest_shear_stress_that_the_held_shape_leaves_GPa": 1.0, "anions'_mean_tetragonal_shift_along_a_b_c_A": [0.1, 0.05, 0.16], "vacancies'_and_guest_anions'_sites": [{"what": "anion vacancy", "bonded_sites": ["Hf", "Hf", "Zr", "Zr"], "nearest_dopant_A": 4.1, "nearest_vacancy_A": 4.5}, {"what": "anion vacancy", "bonded_sites": ["Bi", "Hf", "Hf", "Hf"], "nearest_dopant_A": 2.1, "nearest_vacancy_A": 4.5}, {"what": "anion vacancy", "bonded_sites": ["Bi", "Hf", "Zr", "Zr"], "nearest_dopant_A": 2.1, "nearest_vacancy_A": 5.8}], "effective_polar_frequency_per_cm": 227, "ions'_part_of_the_permittivity_33": {"linear": 29.0, "between fields of ±1 MV/cm": 29.1}}}, "monoclinic (P2₁/c)": {"mean_static_permittivity": {"r²SCAN+rVV10": 21.2, "r²SCAN": 21.7, "PBEsol": 22.1, "LDA": 20.9, "HSE06": 21.1}, "static_permittivity's_principal_values": {"r²SCAN+rVV10": [18.5, 21.2, 23.9], "r²SCAN": [18.8, 21.7, 24.6], "PBEsol": [19.6, 22.2, 24.6], "LDA": [18.6, 21.0, 23.2], "HSE06": [18.4, 20.9, 23.9]}, "mean_optical_permittivity": {"r²SCAN+rVV10": 4.96, "r²SCAN": 4.93, "PBEsol": 5.4, "LDA": 5.42, "HSE06": 4.6}, "Hill_bulk_and_shear_moduli_GPa": {"r²SCAN+rVV10": [182, 73]}, "gap_eV": {"r²SCAN+rVV10": 2.75, "r²SCAN": 2.83, "PBEsol": 2.41, "LDA": 2.36, "HSE06": 3.6}, "lattice_constants_A": {"r²SCAN+rVV10": [5.408, 5.231, 5.202], "r²SCAN": [5.424, 5.247, 5.215], "PBEsol": [5.397, 5.229, 5.209], "LDA": [5.35, 5.187, 5.168], "HSE06": [5.414, 5.248, 5.207]}, "what_explains_them_in_r²SCAN+rVV10": {"angles_deg": [90.0, 90.0, 98.0], "volume_per_cation_site_A3": 36.43, "density_g_per_cm3": 8.171, "by_element": {"Bi": {"coordination": 5.4, "bond_A": 2.277, "bader_charge_e": 1.97, "mean_born_charge_e": 4.43, "shift_against_O_pm_per_MV_per_cm": 0.75}, "Hf": {"coordination": 6.4, "bond_A": 2.123, "bader_charge_e": 2.72, "mean_born_charge_e": 5.24, "shift_against_O_pm_per_MV_per_cm": 0.65}, "Zr": {"coordination": 6.4, "bond_A": 2.135, "bader_charge_e": 2.67, "mean_born_charge_e": 5.28, "shift_against_O_pm_per_MV_per_cm": 0.64}, "O": {"coordination": 3.2, "bond_A": 2.145, "bader_charge_e": -1.34, "mean_born_charge_e": -2.68}}, "largest_shear_stress_that_the_held_shape_leaves_GPa": 1.6, "vacancies'_and_guest_anions'_sites": [{"what": "anion vacancy", "bonded_sites": ["Bi", "Hf", "Zr"], "nearest_dopant_A": 2.0, "nearest_vacancy_A": 4.0}, {"what": "anion vacancy", "bonded_sites": ["Bi", "Bi", "Hf"], "nearest_dopant_A": 2.0, "nearest_vacancy_A": 3.1}, {"what": "anion vacancy", "bonded_sites": ["Bi", "Bi", "Hf", "Zr"], "nearest_dopant_A": 2.2, "nearest_vacancy_A": 3.1}], "effective_polar_frequency_per_cm": 311, "ions'_part_of_the_permittivity_33": {"linear": 16.4, "between fields of ±1 MV/cm": 16.4}}}}, "changes": {"from": "Hf0.5Zr0.5O2, stress-free", "the polar phase's mean static permittivity": {"r²SCAN+rVV10": 5.6, "r²SCAN": 6.1, "PBEsol": 6.5, "LDA": 5.5, "HSE06": 6.0, "methods_agree_on_the_sign": "yes"}, "the polar phase's e33, in C/m²": {"r²SCAN+rVV10": 1.37, "r²SCAN": 1.27, "PBEsol": 1.23, "LDA": 1.21, "HSE06": 1.01, "methods_agree_on_the_sign": "yes"}, "the polar phase's d33 with its plane clamped, in pm/V": {"r²SCAN+rVV10": 3.65, "r²SCAN": 3.52, "PBEsol": 3.37, "LDA": 2.98, "HSE06": 2.38, "methods_agree_on_the_sign": "yes"}, "the tetragonal phase's mean static permittivity": {"r²SCAN+rVV10": -22.7, "r²SCAN": -38.2, "PBEsol": -25.1, "LDA": -9.4, "HSE06": -23.3, "methods_agree_on_the_sign": "yes"}, "the monoclinic phase's mean static permittivity": {"r²SCAN+rVV10": 2.7, "r²SCAN": 2.9, "PBEsol": 2.7, "LDA": 2.4, "HSE06": 3.0, "methods_agree_on_the_sign": "yes"}}, "r²SCAN+rVV10_structure_of_the_polar_phase": {"cell_A": [[10.615, 0.0, 0.0], [0.0, 10.237, 0.0], [0.0, 0.0, 10.312]], "fractional_positions": {"Bi": "0.9904 0.9978 0.9931; 0.7658 0.4992 0.7460; 0.5013 0.7548 0.7442; 0.4960 0.4967 0.4953; 0.5126 0.2472 0.2470; 0.2533 0.4906 0.7525", "Hf": "0.9852 0.9933 0.4996; 0.0258 0.7559 0.2542; 0.9883 0.4886 0.4985; 0.0101 0.2551 0.7497; 0.7384 0.7634 0.4966; 0.7358 0.2557 0.5001; 0.5187 0.7598 0.2402; 0.4832 0.4901 0.0196; 0.5121 0.2623 0.7543; 0.2679 0.9874 0.2533; 0.2435 0.7639 0.0054; 0.2372 0.7623 0.5041; 0.2330 0.2557 0.0037", "Zr": "0.0005 0.7515 0.7309; 0.9884 0.4868 0.0069; 0.0148 0.2534 0.2540; 0.7580 0.9937 0.7474; 0.7712 0.9878 0.2550; 0.7438 0.7683 0.0134; 0.7714 0.4865 0.2534; 0.7335 0.2604 0.9988; 0.4827 0.9940 0.9923; 0.4918 0.9948 0.4991; 0.2633 0.9986 0.7419; 0.2497 0.4871 0.2508; 0.2327 0.2573 0.4989", "O": "0.8467 0.8288 0.8542; 0.8807 0.8636 0.6164; 0.8749 0.8507 0.3740; 0.8855 0.8434 0.1326; 0.9769 0.5853 0.8294; 0.8487 0.6102 0.5690; 0.9370 0.5885 0.3193; 0.8283 0.5928 0.0636; 0.8673 0.3494 0.8779; 0.8819 0.3604 0.6263; 0.8732 0.3521 0.3809; 0.8833 0.3542 0.1300; 0.9233 0.0875 0.8033; 0.8163 0.0893 0.5646; 0.9378 0.0848 0.3229; 0.8144 0.0912 0.0745; 0.6207 0.8977 0.8809; 0.6325 0.8932 0.6239; 0.6230 0.8878 0.3786; 0.6347 0.8942 0.1327; 0.6128 0.6485 0.5989; 0.6735 0.6535 0.3223; 0.5817 0.6632 0.0450; 0.5982 0.4006 0.8811; 0.6360 0.3811 0.6299; 0.6417 0.3929 0.3772; 0.6402 0.3996 0.1227; 0.6800 0.1646 0.8178; 0.5652 0.1605 0.5690; 0.6892 0.1482 0.3286; 0.5682 0.1591 0.0555; 0.3521 0.8768 0.8778; 0.3852 0.8723 0.6219; 0.3733 0.8319 0.3712; 0.3894 0.8551 0.1188; 0.3456 0.6304 0.6039; 0.4181 0.5899 0.2187; 0.3430 0.6072 0.9461; 0.3664 0.3477 0.8753; 0.3793 0.3563 0.6277; 0.3458 0.3720 0.3775; 0.3620 0.3682 0.1164; 0.4305 0.0940 0.8166; 0.3172 0.0940 0.5692; 0.4332 0.0633 0.3232; 0.3187 0.0928 0.0814; 0.1247 0.8210 0.8633; 0.1296 0.8934 0.6236; 0.1211 0.8917 0.3786; 0.1449 0.8805 0.1362; 0.0906 0.6454 0.5819; 0.1842 0.6515 0.3430; 0.1039 0.6377 0.0913; 0.1077 0.3697 0.8847; 0.1245 0.3827 0.6224; 0.1101 0.3877 0.3751; 0.1294 0.3878 0.1283; 0.1690 0.1397 0.8348; 0.0667 0.1542 0.5757; 0.1865 0.1530 0.3257; 0.0723 0.1632 0.0834"}}, "notes_on_the_results": {"doubts": ["In PBEsol and LDA the polar cell lies 25 to 26% of the way from the pure phase to the antipolar phase, so its piezoelectric constants can be far from an undistorted one's.", "The polar phase's softest strain has a modulus of 48 GPa in r²SCAN+rVV10, 35 GPa in r²SCAN, 40 GPa in PBEsol, 58 GPa in LDA and 51 GPa in HSE06, so the constants d that involve it are uncertain.", "In every method the tetragonal cell has distorted with the cell's own period, and only 37 to 43% of the Hf and Zr that could have eight bonds keep them. That can halve its permittivity."]}, "run_times": ["one phase's search with PET-MAD, and its r²SCAN+rVV10 relaxations in our DFT code, 6 runs (93 atoms): 1,225 to 7,606 s each on 8 vCPUs (AMD EPYC).", "r²SCAN+rVV10 relaxations and responses to fields and strains, for 3 phases, in our DFT code (93 atoms): 4,774 s on 16 vCPUs (AMD EPYC).", "the phases relaxed again in r²SCAN, in our DFT code, with steps from PET-MAD (93 atoms): 222 s on 8 vCPUs (AMD EPYC).", "r²SCAN relaxations and responses to fields and strains, for 3 phases, in our DFT code (93 atoms): 2,272 s on 16 vCPUs (AMD EPYC).", "the phases relaxed again in PBEsol, in our DFT code, with steps from PET-MAD (93 atoms): 229 s on 8 vCPUs (AMD EPYC).", "PBEsol relaxations and responses to fields and strains, for 3 phases, in our DFT code (93 atoms): 1,974 s on 16 vCPUs (AMD EPYC).", "the phases relaxed again in LDA, in our DFT code, with steps from PET-MAD (93 atoms): 267 s on 8 vCPUs (AMD EPYC).", "LDA relaxations and responses to fields and strains, for 3 phases, in our DFT code (93 atoms): 1,261 s on 16 vCPUs (AMD EPYC).", "HSE06 relaxations and responses to fields and strains, for 3 phases, in our DFT code (93 atoms): 516 s on one H200."]}